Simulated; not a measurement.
{"material": "amorphous SiO₂/largely crystalline HfO₂ with an oxide layer of 75% Al and 25% Ho", "family": "dipole layers between amorphous silica and largely crystalline hafnia", "design": {"dopant": "Al", "codopant": "Ho", "share": 25}, "added_cations_1e14_per_cm2": {"Al": 5.44, "Ho": 1.81}, "method": "Learned potentials made this structure. NEP89 quenched the two films, and PET-MAD relaxed them, and then, with every mass set to 25 u, melted the middle of the stack at 5000 K, held it at 3200 K for 4.5 ps, cooled it to 1400 K in 9 ps and then to 100 K, and relaxed it. r²SCAN in our DFT code at 500 eV (PAW, Γ point, dipole correction) then relaxed it for up to 12 steps, towards 0.12 eV/Å. Atoms tagged 0 stayed where the potentials put them, and those tagged 2 moved as one body. The undoped stacks' and crystalline oxides' values were calculated beforehand in our DFT code, with the same PAW files. A threshold shift is the vacuum step of a blank, which is the same stack with a layer of HfO₂, less this stack's. The learned potential is poor for open 4f shells, so it melted Y in place of Ho, and only the DFT relaxation tells the two apart. There Ho is trivalent, with its 4f electrons held in the core, so their levels are left out of the gap.", "check_against_measurements": "This method missed its check: for six elements, differences between mean shifts were 0.32 V off, where 0.25 was allowed and predicting no change gives 0.44. That supports a large change's direction, and not its size. The other quantities are unchecked. Measured with Al alone, in other stacks: +40 mV for each 10¹⁴/cm² (Suarez-Segovia et al., IEEE Electron Device Letters), and +0.12 V for 0.56 nm of its oxide (Zheng et al., IEEE Transactions on Electron Devices, 2022). No measured shift was compared for Ho.", "limits": "There is no silicon channel, gate metal or fixed charge, and the layer was put at the interface by hand. The potentials have no explicit long-range electrostatics. PET-MAD's energies favour large dipoles more than r²SCAN's do, so it probably exaggerates differences between layers. The slab's free faces can set its gap. The melt's height is fixed by an assumed volume for each oxide, which the added thickness mostly repeats.", "note": "This is one small glass. Its step scatters from glass to glass by 0.6 to 1.2 V, depending on the layer, so only the mean of many is a prediction. A state's shares are as our DFT code divides it among the atoms, and another division would give other shares.", "caution": "Some of these results are doubtful; see the notes after them.", "zero_of_the_shifts": "The blank only adds HfO₂ to HfO₂, which should shift nothing, yet its vacuum step lies 0.26 ± 0.05 V from that of the stack with no layer, for an unknown cause. So the zero of these shifts is unsure by about that much, and those from the blank were mostly more negative than the measured ones.", "threshold_shift_of_all_cells_V": {"mean": 0.084, "standard_error": 0.072, "cells": 127, "mean_from_the_stack_with_no_layer": 0.348}, "r2SCAN": {"vacuum_step_hafnia_less_silica_eV": -3.067, "slab_gap_eV": 2.217, "highest_filled_state_shares": {"Si": 0.04, "O": 0.96, "Hf": 0.0, "Al": 0.0, "Ho": 0.0}, "lowest_empty_state_shares": {"Si": 0.0, "O": 0.42, "Hf": 0.58, "Al": 0.0, "Ho": 0.0}, "threshold_shift_V": 1.462, "largest_force_left_eV_per_angstrom": 0.079, "dopants": {"Al": {"effective_coordination_number": 4.01, "oxygen_bond_angstrom": 1.776, "share_of_its_oxygens_on_Si": 0.5, "share_of_its_oxygens_on_Hf": 0.5}, "Ho": {"effective_coordination_number": 5.93, "oxygen_bond_angstrom": 2.267, "share_of_its_oxygens_on_Si": 0.33, "share_of_its_oxygens_on_Hf": 0.58}}, "Si_O_Si_bridges": 39, "oxygens_on_one_Si": 17, "O_O_bonds": 0}, "structure_from_the_learned_potentials": {"cell_angstrom": [10.5, 10.5, 29.0], "elements": "Si Si O O Si O O Si O Si Si Si O O O O Si Si O O O O Si O O O O O Si O Si O O O O O Si O Si O Si O O O O O O O O O Si O Si Si Si Si O Si O O O O O Si Si O O O O O O Si O Hf O Hf O O O O O O O O O Hf O Hf Hf O O O O O O Hf Hf O Hf Hf O O O O O O Hf Hf O Hf Hf Hf O O Hf O Hf O O Hf O Hf O O Hf Hf O Hf O O O O O O Hf O O O O Hf O Hf O O O O O Al Ho O Al Al Al O O Al O O Ho O Al O O O", "tags": "01100001000110100010110101011010010101101011100000010111000111101101010122212111112121121221121211112112222111212221222222221211222111221122111111111111111111111111", "positions_angstrom": [[4.136, 7.156, 6.506], [5.495, 0.356, 14.246], [5.704, 1.292, 10.552], [8.192, 3.64, 8.824], [0.783, 10.255, 6.158], [3.46, 0.611, 9.19], [5.888, 6.121, 8.724], [4.308, 6.814, 12.158], [10.328, 5.417, 8.102], [1.398, 2.364, 6.651], [1.23, 7.497, 6.077], [8.882, 9.023, 12.564], [9.526, 7.265, 9.846], [1.045, 3.868, 6.227], [1.705, 5.139, 14.332], [9.166, 0.664, 9.023], [3.33, 0.616, 7.582], [4.938, 7.411, 9.121], [5.735, 6.461, 12.868], [4.761, 0.127, 7.043], [4.532, 1.246, 15.187], [8.086, 7.648, 12.428], [5.347, 4.935, 7.702], [3.201, 2.074, 11.257], [4.253, 4.158, 8.611], [8.116, 10.236, 11.832], [7.31, 9.97, 7.259], [1.294, 6.833, 10.185], [0.042, 7.236, 11.19], [4.71, 5.647, 6.386], [8.498, 3.662, 10.426], [0.608, 2.029, 8.032], [0.932, 1.259, 5.522], [0.917, 0.908, 10.394], [3.703, 7.352, 8.065], [4.0, 6.031, 15.042], [5.804, 9.42, 7.327], [4.018, 3.654, 14.35], [0.159, 5.479, 13.812], [8.168, 1.87, 6.877], [10.389, 1.688, 9.445], [9.794, 10.191, 6.754], [6.033, 9.608, 15.096], [6.605, 1.292, 13.486], [3.412, 7.912, 12.938], [0.265, 6.257, 5.633], [1.03, 7.616, 7.706], [5.348, 8.243, 6.259], [2.071, 10.156, 7.176], [5.714, 8.797, 8.831], [7.937, 3.423, 7.25], [10.011, 3.015, 10.319], [8.584, 0.428, 7.501], [1.857, 1.165, 11.67], [3.253, 5.037, 13.945], [3.178, 9.48, 13.206], [6.418, 3.913, 7.074], [10.377, 4.962, 6.54], [2.784, 7.264, 5.649], [4.513, 7.31, 10.662], [2.288, 10.158, 12.067], [8.121, 5.101, 11.009], [7.842, 2.643, 11.584], [0.256, 6.779, 8.871], [4.244, 1.678, 10.121], [10.372, 8.666, 11.932], [2.973, 2.084, 6.953], [0.061, 6.041, 12.309], [0.846, 8.879, 5.306], [2.526, 9.661, 14.688], [8.918, 4.305, 6.296], [3.688, 2.565, 15.572], [3.502, 0.316, 23.629], [10.122, 7.314, 22.166], [5.988, 2.064, 21.866], [3.816, 8.943, 19.172], [5.985, 5.563, 21.873], [9.647, 5.823, 17.623], [1.831, 8.786, 19.002], [7.918, 0.302, 16.525], [4.512, 4.046, 19.874], [7.519, 5.021, 13.688], [0.736, 9.062, 21.874], [6.008, 8.959, 18.138], [0.734, 5.564, 21.879], [8.908, 5.586, 19.337], [9.261, 8.489, 16.99], [2.209, 2.065, 23.258], [7.096, 8.826, 16.524], [8.75, 3.813, 23.634], [8.711, 2.069, 21.67], [6.417, 2.028, 18.219], [9.385, 2.053, 18.079], [3.464, 2.071, 21.674], [7.163, 4.53, 18.78], [10.121, 3.814, 22.163], [0.269, 2.161, 19.405], [8.245, 10.129, 19.08], [9.665, 10.45, 15.713], [5.592, 5.784, 19.224], [5.986, 9.063, 21.87], [9.967, 6.465, 14.83], [5.265, 5.423, 17.272], [3.462, 9.062, 21.677], [3.5, 3.813, 23.632], [8.708, 5.563, 21.678], [2.208, 5.562, 23.262], [10.385, 9.098, 18.928], [2.175, 2.69, 19.214], [6.917, 8.915, 19.93], [2.207, 9.062, 23.261], [2.351, 9.411, 16.623], [8.75, 0.316, 23.624], [8.749, 7.314, 23.636], [7.457, 9.062, 23.258], [9.999, 7.372, 19.949], [10.125, 0.314, 22.157], [6.309, 3.812, 23.684], [3.459, 5.563, 21.676], [7.458, 2.065, 23.254], [3.499, 7.313, 23.631], [4.874, 0.314, 22.16], [6.311, 0.316, 23.684], [1.059, 3.812, 23.69], [2.44, 4.694, 19.637], [7.456, 5.562, 23.261], [1.407, 7.478, 16.552], [6.124, 5.581, 15.039], [1.062, 0.315, 23.684], [1.059, 7.316, 23.694], [6.308, 7.314, 23.686], [1.903, 4.9, 17.789], [5.05, 10.455, 20.053], [4.609, 10.235, 13.05], [4.871, 3.813, 22.158], [8.711, 9.06, 21.676], [10.353, 4.051, 20.023], [5.137, 7.621, 20.139], [0.737, 2.066, 21.87], [4.871, 7.312, 22.16], [0.592, 10.265, 17.146], [3.078, 6.256, 16.959], [3.802, 8.128, 17.221], [7.394, 7.002, 19.495], [6.812, 3.782, 15.783], [3.421, 0.078, 17.921], [3.495, 6.318, 19.003], [0.76, 2.59, 14.388], [8.083, 2.993, 14.046], [1.226, 1.938, 12.886], [7.907, 1.13, 18.123], [6.147, 3.615, 17.4], [7.44, 6.081, 12.276], [0.069, 0.282, 20.046], [9.82, 1.718, 14.936], [10.158, 6.982, 16.446], [9.171, 9.409, 14.152], [4.328, 3.025, 17.008], [4.276, 1.797, 18.987], [3.478, 5.42, 12.402], [7.042, 1.077, 11.7], [10.134, 3.941, 13.926], [2.084, 2.404, 15.55], [7.074, 7.004, 15.843]]}, "structure_after_r2SCAN": {"cell_angstrom": [10.5, 10.5, 29.0], "elements": "Si Si O O Si O O Si O Si Si Si O O O O Si Si O O O O Si O O O O O Si O Si O O O O O Si O Si O Si O O O O O O O O O Si O Si Si Si Si O Si O O O O O Si Si O O O O O O Si O Hf O Hf O O O O O O O O O Hf O Hf Hf O O O O O O Hf Hf O Hf Hf O O O O O O Hf Hf O Hf Hf Hf O O Hf O Hf O O Hf O Hf O O Hf Hf O Hf O O O O O O Hf O O O O Hf O Hf O O O O O Al Ho O Al Al Al O O Al O O Ho O Al O O O", "tags": "01100001000110100010110101011010010101101011100000010111000111101101010122212111112121121221121211112112222111212221222222221211222111221122111111111111111111111111", "positions_angstrom": [[4.136, 7.156, 6.506], [5.391, 0.489, 14.109], [5.649, 1.652, 10.381], [8.192, 3.64, 8.824], [0.783, 10.255, 6.158], [3.46, 0.611, 9.19], [5.888, 6.121, 8.724], [4.211, 6.878, 12.116], [10.328, 5.417, 8.102], [1.398, 2.364, 6.651], [1.23, 7.497, 6.077], [8.673, 9.115, 12.426], [9.481, 7.303, 9.77], [1.045, 3.868, 6.227], [1.595, 5.321, 14.294], [9.166, 0.664, 9.023], [3.33, 0.616, 7.582], [4.938, 7.411, 9.121], [5.626, 6.461, 12.829], [4.761, 0.127, 7.043], [4.372, 1.322, 15.045], [7.877, 7.748, 12.248], [5.347, 4.935, 7.702], [3.126, 2.33, 11.003], [4.253, 4.158, 8.611], [7.919, 10.346, 11.722], [7.31, 9.97, 7.259], [1.248, 6.92, 10.208], [-0.059, 7.339, 11.136], [4.71, 5.647, 6.386], [8.501, 3.725, 10.405], [0.608, 2.029, 8.032], [0.932, 1.259, 5.522], [0.864, 0.968, 10.383], [3.703, 7.352, 8.065], [3.914, 6.114, 14.916], [5.804, 9.42, 7.327], [3.842, 3.728, 14.247], [0.042, 5.583, 13.737], [8.168, 1.87, 6.877], [10.354, 1.73, 9.425], [9.794, 10.191, 6.754], [5.92, 9.752, 14.979], [6.474, 1.457, 13.373], [3.329, 8.011, 12.856], [0.265, 6.257, 5.633], [1.03, 7.616, 7.706], [5.348, 8.243, 6.259], [2.071, 10.156, 7.176], [5.714, 8.797, 8.831], [7.937, 3.423, 7.25], [10.007, 3.075, 10.301], [8.584, 0.428, 7.501], [1.896, 1.352, 11.541], [3.12, 5.126, 13.849], [3.126, 9.594, 13.065], [6.418, 3.913, 7.074], [10.377, 4.962, 6.54], [2.784, 7.264, 5.649], [4.488, 7.351, 10.642], [2.276, 10.329, 11.954], [8.08, 5.169, 10.937], [7.848, 2.728, 11.581], [0.256, 6.779, 8.871], [4.191, 2.009, 9.84], [10.2, 8.765, 11.872], [2.973, 2.084, 6.953], [-0.068, 6.13, 12.239], [0.846, 8.879, 5.306], [2.438, 9.774, 14.537], [8.918, 4.305, 6.296], [3.544, 2.64, 15.461], [3.404, 0.411, 23.424], [10.024, 7.409, 21.961], [5.89, 2.159, 21.66], [3.718, 9.065, 18.994], [5.888, 5.658, 21.668], [9.542, 5.902, 17.451], [1.737, 8.897, 18.846], [7.861, 0.416, 16.351], [4.434, 4.127, 19.696], [7.489, 5.111, 13.593], [0.639, 9.157, 21.668], [5.928, 9.056, 17.935], [0.636, 5.66, 21.674], [8.797, 5.667, 19.152], [9.167, 8.581, 16.865], [2.111, 2.16, 23.052], [7.023, 8.928, 16.323], [8.653, 3.908, 23.429], [8.613, 2.164, 21.465], [6.315, 2.114, 18.064], [9.274, 2.189, 17.894], [3.366, 2.166, 21.468], [7.069, 4.613, 18.612], [10.024, 3.909, 21.958], [0.185, 2.258, 19.181], [8.142, 10.249, 18.912], [9.572, 10.518, 15.512], [5.497, 5.875, 19.032], [5.889, 9.158, 21.665], [9.824, 6.598, 14.706], [5.183, 5.477, 17.099], [3.365, 9.157, 21.472], [3.402, 3.908, 23.427], [8.611, 5.658, 21.472], [2.11, 5.658, 23.057], [10.292, 9.2, 18.738], [2.1, 2.786, 19.039], [6.818, 9.013, 19.719], [2.11, 9.157, 23.056], [2.258, 9.546, 16.462], [8.653, 0.412, 23.419], [8.651, 7.409, 23.431], [7.359, 9.157, 23.053], [9.903, 7.465, 19.763], [10.027, 0.409, 21.952], [6.211, 3.908, 23.478], [3.361, 5.658, 21.471], [7.361, 2.16, 23.049], [3.401, 7.408, 23.426], [4.777, 0.41, 21.954], [6.214, 0.411, 23.478], [0.961, 3.907, 23.484], [2.342, 4.783, 19.43], [7.359, 5.658, 23.056], [1.285, 7.607, 16.417], [6.05, 5.647, 14.903], [0.964, 0.41, 23.479], [0.961, 7.411, 23.488], [6.211, 7.409, 23.481], [1.775, 4.998, 17.604], [4.962, 10.564, 19.869], [4.576, 10.306, 12.905], [4.773, 3.908, 21.953], [8.613, 9.155, 21.47], [10.26, 4.14, 19.83], [5.022, 7.718, 19.937], [0.639, 2.161, 21.665], [4.774, 7.407, 21.955], [0.485, 10.37, 16.98], [2.941, 6.373, 16.774], [3.684, 8.231, 17.063], [7.293, 7.092, 19.318], [6.72, 3.825, 15.623], [3.319, 0.201, 17.771], [3.406, 6.378, 18.803], [0.688, 2.674, 14.259], [8.015, 3.072, 13.908], [1.342, 2.149, 12.794], [7.814, 1.237, 17.936], [6.042, 3.69, 17.229], [7.349, 6.139, 12.167], [-0.031, 0.394, 19.851], [9.749, 1.735, 14.668], [10.048, 7.089, 16.31], [8.905, 9.441, 14.048], [4.223, 3.097, 16.877], [4.192, 1.904, 18.82], [3.338, 5.511, 12.314], [6.896, 1.237, 11.568], [10.062, 4.036, 13.875], [1.939, 2.471, 15.502], [6.966, 7.092, 15.711]]}, "notes_on_the_results": {"known_limit": "Where our DFT code holds a lanthanide's 4f shell in the core, it uses pslibrary's PAW files with an added f projector. That projector was set by agreement with VASP, so a repeat in VASP isn't wholly independent. "}, "run_times": ["melt and quench of 2 cells with the learned potential PET-MAD, 64 runs (164 atoms): 3,241 to 6,886 s each on 4 vCPUs (AMD EPYC, Intel Xeon).", "r²SCAN relaxation in our DFT code, 128 runs (164 atoms): 120 to 968 s each on 16 vCPUs (AMD EPYC, Intel Xeon).", "HSE06 single point in our DFT code, 4 runs (164 atoms): 566 to 756 s each on 16 vCPUs (AMD EPYC, Intel Xeon)."]}